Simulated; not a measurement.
{"formula": "Sc4As3P", "space_group": "Cmmm", "property": "plasma frequency and Fermi velocity", "method": {"name": "r²SCAN", "program": "The DFT code and BoltzTraP2 26.3.1", "known_error": "In our tests on 28 metals, its plasma frequencies missed the measured ones by 13% in the median and were mostly too high, most of all in the magnets Fe and FeSn, at 1.7 and 2.6 times the measured."}, "notes": ["The sums over the Fermi surface are at 300 K, without spin–orbit coupling. The plasma frequency is Drude's, unscreened. All electrons are taken to have one mean free path λ, which isn't calculated. Correlations that make electrons heavier are left out."], "caution": "Some of these results are doubtful; see the notes after them.", "structure": {"cell": {"a": 7.685, "b": 10.874, "c": 3.844}, "sites": [["Sc", "4g", 0.245, 0, 0], ["Sc", "4j", 0, 0.2475, 0.5], ["As", "2c", 0.5, 0, 0.5], ["As", "4e", 0.25, 0.25, 0], ["P", "2d", 0, 0, 0.5]], "relaxed_in": "r²SCAN", "starting_structure": "a calculated one from the Alexandria database"}, "values": {"plasma_frequency_eV": 2.41, "rms_fermi_velocity_1e5_m_per_s": 6.48, "resistivity_times_mean_free_path_1e-16_ohm_m2": 56.8, "lowest_plasma_frequency_eV": 2.31, "highest_plasma_frequency_eV": 2.59, "resistivity_times_mean_free_path_along_best_axis_1e-16_ohm_m2": 50.3, "resistivity_times_mean_free_path_along_worst_axis_1e-16_ohm_m2": 61.0}, "ground_state": {"method": "r²SCAN", "program": "dft", "energy_above_hull_meV_per_atom": 4, "magnetic_order": "none"}, "notes_on_the_results": {"notes": ["The plasma frequency is 2.59 eV along b, 2.32 along c and 2.31 along a, with a root mean square of 2.41. On their own k-mesh, these sums have 0.11 states per eV and atom at the Fermi level.", "The resistivity times λ is 50.3 × 10⁻¹⁶ Ω m² along b, 60.4 along c and 61.0 along a, with a harmonic mean of 56.8.", "These figures aren't quite converged: between the two densest k-meshes that were used, the lowest, the middle and the highest plasma frequency differ by 0.12, 0.12 and 0.03 eV, and their root mean square by 4%.", "A check of the slopes at some points suggests that the interpolation makes the plasma frequency about 4% too low."]}, "run_times": {"this_property": ["r²SCAN single point with band energies (8 atoms, 250 k-points, bands at 88 k-points): 19 s on 4 vCPUs (AMD EPYC).", "r²SCAN single point with band energies, 15 runs (8 atoms, 250 k-points): from 8 s (bands at 230 k-points) to 59 s (bands at 2,332 k-points) on 16 vCPUs, summing to 6.0 min.", "BoltzTraP2, band interpolation and Boltzmann transport, 4 runs (8 atoms, 5 bands): from 4 s (230 irreducible k-points) to 12 s (1,458 irreducible k-points) on 4 vCPUs (AMD EPYC), summing to 27 s.", "BoltzTraP2, band interpolation and Boltzmann transport, 2 runs (8 atoms, 5 bands): 52 s (4,176 irreducible k-points) and 8.4 min (11,664 irreducible k-points) on 32 vCPUs.", "Together these used 6.6 vCPU-hours."]}}